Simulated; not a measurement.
{"formula": "K3Na2SnAs3", "space_group": "Cmce", "property": "refractive index and optical absorption", "method": {"name": "r²SCAN+rVV10 by independent particles, moved to HSE06's gap, without excitons, local fields, phonons or spin–orbit coupling", "program": "dft", "known_error": "In our tests on 54 crystals with direct gaps over 1.2 eV, it missed the refractive index measured below the gap by 3% on average, while Abbe numbers were about a quarter too high, and absorption near the edge was often only half the measured."}, "notes": ["The onsets share the error of HSE06's gap. In our tests on 150 semiconductors to which it gave 1 to 4 eV, HSE06 missed the measured gap by 0.3 eV on average, and was up to about 1 eV too narrow in ionic ones."], "caution": "Some of these results are doubtful; see the notes after them.", "structure": {"cell": {"a": 20.29, "b": 6.748, "c": 15.292}, "sites": [["K", "8f", 0, 0.2362, 0.1781], ["K", "16g", 0.167, 0.2305, 0.8251], ["Na", "8d", 0.0814, 0, 0], ["Na", "8d", 0.2451, 0, 0], ["Sn", "8d", 0.4109, 0, 0], ["As", "8f", 0, 0.2069, 0.4045], ["As", "16g", 0.1594, 0.2237, 0.6062]], "relaxed_in": "r²SCAN+rVV10", "starting_structure": "a measured one from the Crystallography Open Database"}, "values": {"refractive_index_at_long_wavelengths": 2.64, "electronic_permittivity": 6.99, "refractive_index_at_589_nm": 3.21, "refractive_index_at_589_nm_by_polarisation": {"along a": 3.34, "along b": 3.22, "along c": 3.08}, "birefringence_at_long_wavelengths": 0.12, "birefringence_at_589_nm": 0.258, "abbe_number": null, "onset_of_direct_absorption_at_1_per_μm_eV": 1.47, "onset_above_band_gap_eV": 0.1, "onset_of_direct_absorption_at_10_per_μm_eV": 2.07, "direct_absorption_at_589_nm_per_μm": 11, "efficiency_of_an_ideal_solar_cell_0.5_μm_thick_by_direct_absorption_percent": 29.6}, "ground_state": {"method": "r²SCAN+rVV10", "program": "dft", "energy_above_hull_meV_per_atom": 0, "magnetic_order": "none"}, "notes_on_the_results": {"notes": ["Every transition is moved up by 0.29 eV, which makes the least direct gap 1.37 eV, as in HSE06. That is also its band gap.", "The transition across r²SCAN+rVV10's least direct gap, at Γ, is allowed: its Kane energy 2|p|²/m is 1.72 eV, as a mean over polarisations (5.2 along a, 0.00 along b and 0.00 along c). That is summed over the 2 transitions within about 0.03 eV of the lowest. Another strong transition lies only 0.08 eV higher, and isn't counted.", "Some polarisation reaches 1 per μm at 1.43 eV, and at 1.67 eV all of them do, a spread of 0.24 eV. By axis, it is first reached at 1.43 eV along a, 1.48 eV along b and 1.67 eV along c.", "Up to 8 eV, the mean ε₂, smoothed by 0.1 eV, has peaks of 5.6 at 2.5 eV, 10 at 4.0 eV and 11 at 4.9 eV.", "Light of 589 nm lies above the direct gap, so the index there is the real part of a complex one, which we haven't tested and which can change fast with the wavelength. The mean index doesn't rise from 656 nm to 486, where it is 3.16 and 2.79, so it has no Abbe number.", "Sunlight (AM1.5G) offers 33.9 mA/cm² above the band gap of 1.37 eV, of which a film 500 nm thick on a mirror, with no reflection at its front, absorbs 29.9. With only the radiative loss of a perfect absorber with that gap, a film's efficiency would be 29.6%.", "Spin–orbit coupling, which is left out, narrows the least direct gap by 0.06 eV, and may move the onsets by as much.", "The remaining notes are on the crystal's structure and ground state.", "At its size, the gap in r²SCAN+rVV10 is typically 20 to 40% too narrow, by our tests, and can be under half the real one."]}, "run_times": {"this_property": ["HSE06 single point with band energies (36 atoms, 6 k-points, bands at 5 k-points): 42 s on 32 vCPUs (Intel Xeon).", "r²SCAN+rVV10 single point with independent-particle optics (36 atoms, 24 k-points, 12-point k-mesh for the optics, 392 bands, k·p interpolation between the k-points): 2.7 min on 16 vCPUs (Intel Xeon).", "r²SCAN+rVV10 single point with independent-particle optics (36 atoms, 24 k-points, 1 k-point for the optics, 56 empty bands): 81 s on 16 vCPUs (Intel Xeon).", "Together these used 87 vCPU-minutes."]}}